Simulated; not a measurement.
{"material": "amorphous Ca₀.₉Mg₀.₁O₁ on 4H-SiC", "family": "amorphous insulators on GaN and silicon carbide", "design": {"channel": "4H-SiC", "host": "Ca", "guest": "Mg", "share": 0.1, "nitrogen": 0}, "what": "one periodic stack of amorphous Ca₀.₉Mg₀.₁O₁ and 4H-SiC(0001), with two interfaces", "formula": "Ca48Mg5C120H24O65Si120", "method": "Quenched from the melt with the learned potential PET-MAD, and partly relaxed in r²SCAN with the channel's inner planes held. The barriers use this stack's line-up, HSE06 edges for the channel, and dielectric-dependent PBE0 edges for the vibrating glass. The channel is two mirrored halves, whose backs are capped with hydrogen and face each other across a gap.", "check_against_measurements": {"summary": "Barriers for holes were compared with 18 photoemission values from three groups, mostly of simple oxides on GaN. A change of insulator within one group's values was 0.63 eV off, against 1.03 eV for predicting no change, but among the metal oxides alone it was hardly better than predicting no change. Barriers for electrons failed the same check (1.6 eV off, no better than no change), and oxynitrides, the interface's own dipole and the other properties are unchecked.", "properties": {"barrier for holes": {"bar": "missed, with an error in a change of 0.63 eV, where 0.5 was allowed and predicting no change gives 1.03", "least_change_taken_as_resolved": "0.65 eV"}}, "failed": {"barrier for electrons": "an error in a change of 1.63 eV, against a bar of 0.50 and 1.60 for predicting no change"}}, "known_limit": "Against 12 measured cases on GaN and SiC, ten of this method's conduction edges were within about 0.8 eV, as often high as low. MgO's was about 3 eV too low, and that of an oxide of Al and Ti 1.5 eV too high. So a change in the barrier for electrons between insulators was no better than predicting none.", "caveats": ["By our own rule, a cell is partly crystallised if its cations' strongest Bragg peak is over half a perfect crystal's. Glassy ones have 0.15 to 0.4 of it, and some lie between.", "The hybrid's gaps of these glasses can miss those of real films by about 2 eV either way. Silica's is 9.9 eV against a measured 8.9 (Afanas'ev and Stesmans, 2000), and MgO's barriers on GaN are 2.3 eV for holes and 0.1 for electrons, against a measured 1.2 and 2.8 (Supardan and colleagues, 2019)."], "quench_ps": 13.8, "partly_crystallised": false, "strongest_bragg_peak_of_the_cations": 0.382, "barriers_ev": {"electrons": null, "holes": null}, "r2scan_gap_at_one_k_point_ev": 0.074, "largest_force_left_ev_angstrom": 0.06, "structure_from_learned_potential": {"lattice_angstrom": [[9.228, 5.328, 0.0], [-9.228, 5.328, 0.0], [0.0, 0.0, 56.113]], "sites_fractional": [["Si", 0.9893, 0.4929, 0.4888], ["Si", 0.1728, 0.8303, 0.4897], ["Si", 0.0001, 0.9988, 0.49], ["Si", 0.1698, 0.3385, 0.4897], ["Si", 0.3304, 0.6626, 0.4902], ["Si", 0.3241, 0.1607, 0.4891], ["Si", 0.5031, 0.4998, 0.4893], ["Si", 0.6659, 0.8323, 0.4813], ["Si", 0.5072, 0.0067, 0.4898], ["Si", 0.6615, 0.3322, 0.4899], ["Si", 0.8405, 0.6737, 0.4892], ["Si", 0.8378, 0.1664, 0.4894], ["C", 0.1644, 0.6609, 0.4778], ["C", 0.3369, 0.9992, 0.4777], ["C", 0.1618, 0.167, 0.4775], ["C", 0.3376, 0.5024, 0.4777], ["C", 0.4977, 0.8331, 0.4779], ["C", 0.4955, 0.3301, 0.4777], ["C", 0.6693, 0.6668, 0.4769], ["C", 0.8342, 0.9987, 0.4769], ["C", 0.6716, 0.1702, 0.4778], ["C", 0.8273, 0.5008, 0.4774], ["C", 0.0069, 0.8368, 0.4777], ["C", 0.0007, 0.3323, 0.4773], ["Si", 0.1658, 0.6651, 0.4442], ["Si", 0.334, 0.0002, 0.4442], ["Si", 0.1657, 0.1667, 0.4441], ["Si", 0.3333, 0.4998, 0.4441], ["Si", 0.4982, 0.8332, 0.4433], ["Si", 0.4988, 0.3323, 0.4441], ["Si", 0.6672, 0.6656, 0.443], ["Si", 0.8347, 0.0009, 0.443], ["Si", 0.6676, 0.1683, 0.4441], ["Si", 0.8321, 0.5, 0.444], ["Si", 0.0022, 0.8342, 0.4441], ["Si", 0.0002, 0.3333, 0.444], ["C", 0.1667, 0.5, 0.4324], ["C", 0.3333, 0.8333, 0.4324], ["C", 0.1667, 1.0, 0.4324], ["C", 0.3333, 0.3333, 0.4324], ["C", 0.5, 0.6667, 0.4324], ["C", 0.5, 0.1667, 0.4324], ["C", 0.6667, 0.5, 0.4324], ["C", 0.8333, 0.8333, 0.4324], ["C", 0.6667, 1.0, 0.4324], ["C", 0.8333, 0.3333, 0.4324], ["C", 0.0, 0.6667, 0.4324], ["C", 0.0, 0.1667, 0.4324], ["Si", 0.1667, 0.5, 0.3986], ["Si", 0.3333, 0.8333, 0.3986], ["Si", 0.1667, 1.0, 0.3986], ["Si", 0.3333, 0.3333, 0.3986], ["Si", 0.5, 0.6667, 0.3986], ["Si", 0.5, 0.1667, 0.3986], ["Si", 0.6667, 0.5, 0.3986], ["Si", 0.8333, 0.8333, 0.3986], ["Si", 0.6667, 1.0, 0.3986], ["Si", 0.8333, 0.3333, 0.3986], ["Si", 0.0, 0.6667, 0.3986], ["Si", 0.0, 0.1667, 0.3986], ["C", 0.1667, 0.6667, 0.3874], ["C", 0.3333, 0.0, 0.3874], ["C", 0.1667, 0.1667, 0.3874], ["C", 0.3333, 0.5, 0.3874], ["C", 0.5, 0.8333, 0.3874], ["C", 0.5, 0.3333, 0.3874], ["C", 0.6667, 0.6667, 0.3874], ["C", 0.8333, 0.0, 0.3874], ["C", 0.6667, 0.1667, 0.3874], ["C", 0.8333, 0.5, 0.3874], ["C", 0.0, 0.8333, 0.3874], ["C", 0.0, 0.3333, 0.3874], ["Si", 0.1667, 0.6667, 0.3538], ["Si", 0.3333, 0.0, 0.3538], ["Si", 0.1667, 0.1667, 0.3538], ["Si", 0.3333, 0.5, 0.3538], ["Si", 0.5, 0.8333, 0.3538], ["Si", 0.5, 0.3333, 0.3538], ["Si", 0.6667, 0.6667, 0.3538], ["Si", 0.8333, 0.0, 0.3538], ["Si", 0.6667, 0.1667, 0.3538], ["Si", 0.8333, 0.5, 0.3538], ["Si", 0.0, 0.8333, 0.3538], ["Si", 0.0, 0.3333, 0.3538], ["C", 1.0, 0.5, 0.3426], ["C", 0.1667, 0.8333, 0.3426], ["C", 0.0, 0.0, 0.3426], ["C", 0.1667, 0.3333, 0.3426], ["C", 0.3333, 0.6667, 0.3426], ["C", 0.3333, 0.1667, 0.3426], ["C", 0.5, 0.5, 0.3426], ["C", 0.6667, 0.8333, 0.3426], ["C", 0.5, 1.0, 0.3426], ["C", 0.6667, 0.3333, 0.3426], ["C", 0.8333, 0.6667, 0.3426], ["C", 0.8333, 0.1667, 0.3426], ["Si", 1.0, 0.5, 0.3089], ["Si", 0.1667, 0.8333, 0.3089], ["Si", 0.0, 0.0, 0.3089], ["Si", 0.1667, 0.3333, 0.3089], ["Si", 0.3333, 0.6667, 0.3089], ["Si", 0.3333, 0.1667, 0.3089], ["Si", 0.5, 0.5, 0.3089], ["Si", 0.6667, 0.8333, 0.3089], ["Si", 0.5, 1.0, 0.3089], ["Si", 0.6667, 0.3333, 0.3089], ["Si", 0.8333, 0.6667, 0.3089], ["Si", 0.8333, 0.1667, 0.3089], ["C", 0.1667, 0.6667, 0.2976], ["C", 0.3333, 0.0, 0.2976], ["C", 0.1667, 0.1667, 0.2976], ["C", 0.3333, 0.5, 0.2976], ["C", 0.5, 0.8333, 0.2976], ["C", 0.5, 0.3333, 0.2976], ["C", 0.6667, 0.6667, 0.2976], ["C", 0.8333, 0.0, 0.2976], ["C", 0.6667, 0.1667, 0.2976], ["C", 0.8333, 0.5, 0.2976], ["C", 0.0, 0.8333, 0.2976], ["C", 0.0, 0.3333, 0.2976], ["H", 0.1667, 0.6667, 0.2786], ["H", 0.3333, 0.0, 0.2786], ["H", 0.1667, 0.1667, 0.2786], ["H", 0.3333, 0.5, 0.2786], ["H", 0.5, 0.8333, 0.2786], ["H", 0.5, 0.3333, 0.2786], ["H", 0.6667, 0.6667, 0.2786], ["H", 0.8333, 0.0, 0.2786], ["H", 0.6667, 0.1667, 0.2786], ["H", 0.8333, 0.5, 0.2786], ["H", 0.0, 0.8333, 0.2786], ["H", 0.0, 0.3333, 0.2786], ["Si", 0.9958, 0.5012, 0.9994], ["Si", 0.1675, 0.834, 0.9974], ["Si", 0.002, 0.0014, 0.9986], ["Si", 0.1687, 0.3374, 0.999], ["Si", 0.3375, 0.67, 0.9994], ["Si", 0.334, 0.169, 0.999], ["Si", 0.4995, 0.4997, 0.0005], ["Si", 0.6701, 0.8402, 0.9997], ["Si", 0.5006, 0.9993, 0.0002], ["Si", 0.6636, 0.3333, 0.9994], ["Si", 0.829, 0.6657, 0.9992], ["Si", 0.832, 0.1694, 1.0], ["C", 0.1673, 0.6681, 0.0101], ["C", 0.3321, 0.0001, 0.0104], ["C", 0.167, 0.1691, 0.0104], ["C", 0.3334, 0.5015, 0.0111], ["C", 0.5015, 0.8344, 0.0117], ["C", 0.4989, 0.3334, 0.0115], ["C", 0.6659, 0.6697, 0.011], ["C", 0.8369, 0.0042, 0.011], ["C", 0.666, 0.1682, 0.0113], ["C", 0.8305, 0.5007, 0.0112], ["C", 0.9999, 0.8328, 0.0099], ["C", 0.0005, 0.3355, 0.0107], ["Si", 0.1668, 0.6674, 0.0441], ["Si", 0.3326, 0.9997, 0.0442], ["Si", 0.1667, 0.1671, 0.0443], ["Si", 0.3331, 0.5001, 0.0447], ["Si", 0.5002, 0.8332, 0.0449], ["Si", 0.4997, 0.333, 0.0448], ["Si", 0.6667, 0.6674, 0.0446], ["Si", 0.8342, 0.0008, 0.0446], ["Si", 0.6666, 0.1671, 0.0447], ["Si", 0.8328, 0.5002, 0.0446], ["Si", 0.0002, 0.8332, 0.044], ["Si", 0.0002, 0.3337, 0.0445], ["C", 0.1667, 0.5, 0.056], ["C", 0.3333, 0.8333, 0.056], ["C", 0.1667, 1.0, 0.056], ["C", 0.3333, 0.3333, 0.056], ["C", 0.5, 0.6667, 0.056], ["C", 0.5, 0.1667, 0.056], ["C", 0.6667, 0.5, 0.056], ["C", 0.8333, 0.8333, 0.056], ["C", 0.6667, 1.0, 0.056], ["C", 0.8333, 0.3333, 0.056], ["C", 0.0, 0.6667, 0.056], ["C", 0.0, 0.1667, 0.056], ["Si", 0.1667, 0.5, 0.0897], ["Si", 0.3333, 0.8333, 0.0897], ["Si", 0.1667, 1.0, 0.0897], ["Si", 0.3333, 0.3333, 0.0897], ["Si", 0.5, 0.6667, 0.0897], ["Si", 0.5, 0.1667, 0.0897], ["Si", 0.6667, 0.5, 0.0897], ["Si", 0.8333, 0.8333, 0.0897], ["Si", 0.6667, 1.0, 0.0897], ["Si", 0.8333, 0.3333, 0.0897], ["Si", 0.0, 0.6667, 0.0897], ["Si", 0.0, 0.1667, 0.0897], ["C", 0.1667, 0.6667, 0.101], ["C", 0.3333, 0.0, 0.101], ["C", 0.1667, 0.1667, 0.101], ["C", 0.3333, 0.5, 0.101], ["C", 0.5, 0.8333, 0.101], ["C", 0.5, 0.3333, 0.101], ["C", 0.6667, 0.6667, 0.101], ["C", 0.8333, 0.0, 0.101], ["C", 0.6667, 0.1667, 0.101], ["C", 0.8333, 0.5, 0.101], ["C", 0.0, 0.8333, 0.101], ["C", 0.0, 0.3333, 0.101], ["Si", 0.1667, 0.6667, 0.1346], ["Si", 0.3333, 0.0, 0.1346], ["Si", 0.1667, 0.1667, 0.1346], ["Si", 0.3333, 0.5, 0.1346], ["Si", 0.5, 0.8333, 0.1346], ["Si", 0.5, 0.3333, 0.1346], ["Si", 0.6667, 0.6667, 0.1346], ["Si", 0.8333, 0.0, 0.1346], ["Si", 0.6667, 0.1667, 0.1346], ["Si", 0.8333, 0.5, 0.1346], ["Si", 0.0, 0.8333, 0.1346], ["Si", 0.0, 0.3333, 0.1346], ["C", 1.0, 0.5, 0.1457], ["C", 0.1667, 0.8333, 0.1457], ["C", 0.0, 0.0, 0.1457], ["C", 0.1667, 0.3333, 0.1457], ["C", 0.3333, 0.6667, 0.1457], ["C", 0.3333, 0.1667, 0.1457], ["C", 0.5, 0.5, 0.1457], ["C", 0.6667, 0.8333, 0.1457], ["C", 0.5, 1.0, 0.1457], ["C", 0.6667, 0.3333, 0.1457], ["C", 0.8333, 0.6667, 0.1457], ["C", 0.8333, 0.1667, 0.1457], ["Si", 1.0, 0.5, 0.1795], ["Si", 0.1667, 0.8333, 0.1795], ["Si", 0.0, 0.0, 0.1795], ["Si", 0.1667, 0.3333, 0.1795], ["Si", 0.3333, 0.6667, 0.1795], ["Si", 0.3333, 0.1667, 0.1795], ["Si", 0.5, 0.5, 0.1795], ["Si", 0.6667, 0.8333, 0.1795], ["Si", 0.5, 1.0, 0.1795], ["Si", 0.6667, 0.3333, 0.1795], ["Si", 0.8333, 0.6667, 0.1795], ["Si", 0.8333, 0.1667, 0.1795], ["C", 0.1667, 0.6667, 0.1907], ["C", 0.3333, 0.0, 0.1907], ["C", 0.1667, 0.1667, 0.1907], ["C", 0.3333, 0.5, 0.1907], ["C", 0.5, 0.8333, 0.1907], ["C", 0.5, 0.3333, 0.1907], ["C", 0.6667, 0.6667, 0.1907], ["C", 0.8333, 0.0, 0.1907], ["C", 0.6667, 0.1667, 0.1907], ["C", 0.8333, 0.5, 0.1907], ["C", 0.0, 0.8333, 0.1907], ["C", 0.0, 0.3333, 0.1907], ["H", 0.1667, 0.6667, 0.2098], ["H", 0.3333, 0.0, 0.2098], ["H", 0.1667, 0.1667, 0.2098], ["H", 0.3333, 0.5, 0.2098], ["H", 0.5, 0.8333, 0.2098], ["H", 0.5, 0.3333, 0.2098], ["H", 0.6667, 0.6667, 0.2098], ["H", 0.8333, 0.0, 0.2098], ["H", 0.6667, 0.1667, 0.2098], ["H", 0.8333, 0.5, 0.2098], ["H", 0.0, 0.8333, 0.2098], ["H", 0.0, 0.3333, 0.2098], ["O", 0.5897, 0.9505, 0.6663], ["Ca", 0.4326, 0.2129, 0.5456], ["Ca", 0.9435, 0.3195, 0.591], ["Ca", 0.0146, 0.0483, 0.9006], ["Ca", 0.6204, 0.654, 0.5928], ["O", 0.5289, 0.0131, 0.5184], ["O", 0.7537, 0.4667, 0.9224], ["Mg", 0.6614, 0.4937, 0.952], ["Ca", 0.7155, 0.2224, 0.8039], ["O", 0.42, 0.2142, 0.6171], ["O", 0.183, 0.3598, 0.5184], ["Ca", 0.6292, 0.9795, 0.5939], ["Ca", 0.4378, 0.8951, 0.6975], ["O", 0.6876, 0.6812, 0.6607], ["Ca", 0.7666, 0.92, 0.6545], ["Ca", 0.0594, 0.188, 0.5442], ["Ca", 0.0597, 0.8707, 0.5426], ["O", 0.7359, 0.8703, 0.6165], ["O", 0.8241, 0.1703, 0.9706], ["Ca", 0.0792, 0.6781, 0.6971], ["O", 0.95, 0.8136, 0.9022], ["O", 0.6773, 0.8586, 0.9708], ["O", 0.532, 0.5208, 0.925], ["O", 0.3076, 0.2641, 0.8283], ["O", 0.7379, 0.533, 0.6163], ["Ca", 0.728, 0.205, 0.5421], ["O", 0.847, 0.0839, 0.5697], ["O", 0.3486, 0.671, 0.9703], ["O", 0.0045, 0.6168, 0.7806], ["O", 0.1773, 0.7536, 0.5699], ["O", 0.5297, 0.5151, 0.5178], ["Ca", 0.6244, 0.3112, 0.5929], ["O", 0.0265, 0.3581, 0.9227], ["Ca", 0.9668, 0.5272, 0.8179], ["O", 0.0689, 0.2146, 0.8705], ["O", 0.1754, 0.4183, 0.5711], ["O", 0.3229, 0.9052, 0.732], ["Mg", 0.8466, 0.7018, 0.6382], ["Ca", 0.8194, 0.3379, 0.9441], ["Ca", 0.8446, 0.4173, 0.6397], ["Ca", 0.5285, 0.6802, 0.9496], ["O", 0.7343, 0.2083, 0.6165], ["Ca", 0.3878, 0.8613, 0.5453], ["Ca", 0.4466, 0.1056, 0.757], ["Ca", 0.3667, 0.024, 0.9476], ["O", 0.8364, 0.4168, 0.5683], ["O", 0.2754, 0.7346, 0.6741], ["O", 0.508, 0.4217, 0.5692], ["Ca", 0.2779, 0.6323, 0.5953], ["O", 0.6596, 0.3367, 0.9705], ["O", 0.0052, 0.0009, 0.9695], ["Ca", 0.9863, 0.37, 0.8843], ["Ca", 0.8475, 0.4672, 0.7544], ["O", 0.9658, 0.5556, 0.8603], ["O", 0.4122, 0.5418, 0.6177], ["O", 0.0268, 0.8313, 0.6186], ["Ca", 0.3861, 0.5239, 0.544], ["O", 0.3061, 0.0112, 0.7889], ["O", 0.2913, 0.1389, 0.5171], ["O", 0.6681, 0.2521, 0.7669], ["Ca", 0.7516, 0.8802, 0.5428], ["Ca", 0.7408, 0.5332, 0.6862], ["Ca", 0.2861, 0.2082, 0.8701], ["Ca", 0.9452, 0.9531, 0.5938], ["Ca", 0.7167, 0.6104, 0.8994], ["O", 0.847, 0.6964, 0.5177], ["O", 0.5829, 0.4202, 0.8698], ["O", 0.5012, 0.4957, 0.9714], ["O", 0.5234, 0.7624, 0.5663], ["O", 0.6428, 0.3219, 0.519], ["O", 0.5824, 0.0986, 0.9257], ["Ca", 0.9514, 0.6394, 0.5902], ["Ca", 0.4468, 0.7321, 0.6459], ["O", 0.3366, 0.1738, 0.97], ["O", 0.1734, 0.3463, 0.9694], ["O", 0.1848, 0.8191, 0.5183], ["O", 0.3349, 0.6665, 0.5193], ["O", 0.5059, 0.9929, 0.9716], ["Ca", 0.5358, 0.4345, 0.8316], ["Ca", 0.7236, 0.5242, 0.5425], ["O", 0.8133, 0.6585, 0.97], ["O", 0.0519, 0.533, 0.6155], ["O", 0.8472, 0.1469, 0.5178], ["O", 0.8829, 0.5601, 0.7183], ["Ca", 0.5714, 0.2791, 0.9039], ["O", 0.5074, 0.0861, 0.5701], ["Ca", 0.2904, 0.9842, 0.5953], ["O", 0.1721, 0.0901, 0.5727], ["Ca", 0.1511, 0.7397, 0.6398], ["O", 0.6369, 0.3349, 0.6624], ["O", 0.7165, 0.4007, 0.8239], ["O", 0.3817, 0.8562, 0.6196], ["Ca", 0.0744, 0.2309, 0.8314], ["O", 0.8114, 0.01, 0.9225], ["Ca", 0.3366, 0.3259, 0.9434], ["Ca", 0.1748, 0.8136, 0.7657], ["Ca", 0.6815, 0.0483, 0.8968], ["O", 0.9538, 0.4695, 0.5167], ["Mg", 0.2713, 0.0672, 0.82], ["Ca", 0.5294, 0.4337, 0.6396], ["Mg", 0.6659, 0.0137, 0.9519], ["O", 0.944, 0.6331, 0.663], ["O", 0.2728, 0.159, 0.9111], ["O", 0.9837, 0.4965, 0.9706], ["Ca", 0.1098, 0.5557, 0.543], ["Ca", 0.5426, 0.1126, 0.6427], ["Ca", 0.9787, 0.8163, 0.9471], ["Mg", 0.7554, 0.4037, 0.8586], ["Ca", 0.1594, 0.5316, 0.9489], ["O", 0.7409, 0.2511, 0.8792], ["Ca", 0.9886, 0.167, 0.9483], ["Ca", 0.0754, 0.7873, 0.873], ["O", 0.1694, 0.8369, 0.968], ["Ca", 0.3084, 0.3189, 0.5936], ["O", 0.9407, 0.3074, 0.8154], ["O", 0.9811, 0.9912, 0.519], ["O", 0.841, 0.7626, 0.5677], ["O", 0.1948, 0.9851, 0.851]]}, "structure_after_r2scan": {"lattice_angstrom": [[9.228, 5.328, 0.0], [-9.228, 5.328, 0.0], [0.0, 0.0, 56.113]], "sites_fractional": [["Si", 0.9904, 0.4896, 0.4888], ["Si", 0.1677, 0.8301, 0.4892], ["Si", 0.9988, 0.0021, 0.4892], ["Si", 0.1726, 0.3363, 0.4895], ["Si", 0.3281, 0.6657, 0.4894], ["Si", 0.3251, 0.1547, 0.4893], ["Si", 0.4988, 0.4997, 0.4893], ["Si", 0.6654, 0.8305, 0.481], ["Si", 0.5094, 0.0033, 0.4895], ["Si", 0.6603, 0.3365, 0.4894], ["Si", 0.842, 0.6724, 0.4889], ["Si", 0.8351, 0.1673, 0.489], ["C", 0.1608, 0.6609, 0.4777], ["C", 0.3371, 0.9953, 0.4778], ["C", 0.1652, 0.1661, 0.4776], ["C", 0.3358, 0.5037, 0.4777], ["C", 0.498, 0.8316, 0.4773], ["C", 0.4926, 0.3298, 0.4779], ["C", 0.6689, 0.6647, 0.4775], ["C", 0.8317, 0.9994, 0.4769], ["C", 0.6699, 0.1719, 0.478], ["C", 0.8297, 0.5002, 0.4775], ["C", 0.0045, 0.8382, 0.4775], ["C", 0.0021, 0.3303, 0.4775], ["Si", 0.165, 0.6648, 0.444], ["Si", 0.3343, 0.9994, 0.4441], ["Si", 0.1666, 0.1665, 0.444], ["Si", 0.333, 0.5, 0.444], ["Si", 0.4984, 0.8328, 0.4429], ["Si", 0.4977, 0.332, 0.4441], ["Si", 0.667, 0.6653, 0.4429], ["Si", 0.834, 0.0008, 0.4428], ["Si", 0.6672, 0.1686, 0.4441], ["Si", 0.8329, 0.5, 0.4439], ["Si", 0.0018, 0.8345, 0.4439], ["Si", 0.0005, 0.333, 0.4439], ["C", 0.1667, 0.5, 0.4324], ["C", 0.3333, 0.8333, 0.4324], ["C", 0.1667, 1.0, 0.4324], ["C", 0.3333, 0.3333, 0.4324], ["C", 0.5, 0.6667, 0.4324], ["C", 0.5, 0.1667, 0.4324], ["C", 0.6667, 0.5, 0.4324], ["C", 0.8333, 0.8333, 0.4324], ["C", 0.6667, 1.0, 0.4324], ["C", 0.8333, 0.3333, 0.4324], ["C", 0.0, 0.6667, 0.4324], ["C", 0.0, 0.1667, 0.4324], ["Si", 0.1667, 0.5, 0.3986], ["Si", 0.3333, 0.8333, 0.3986], ["Si", 0.1667, 1.0, 0.3986], ["Si", 0.3333, 0.3333, 0.3986], ["Si", 0.5, 0.6667, 0.3986], ["Si", 0.5, 0.1667, 0.3986], ["Si", 0.6667, 0.5, 0.3986], ["Si", 0.8333, 0.8333, 0.3986], ["Si", 0.6667, 1.0, 0.3986], ["Si", 0.8333, 0.3333, 0.3986], ["Si", 0.0, 0.6667, 0.3986], ["Si", 0.0, 0.1667, 0.3986], ["C", 0.1667, 0.6667, 0.3874], ["C", 0.3333, 0.0, 0.3874], ["C", 0.1667, 0.1667, 0.3874], ["C", 0.3333, 0.5, 0.3874], ["C", 0.5, 0.8333, 0.3874], ["C", 0.5, 0.3333, 0.3874], ["C", 0.6667, 0.6667, 0.3874], ["C", 0.8333, 0.0, 0.3874], ["C", 0.6667, 0.1667, 0.3874], ["C", 0.8333, 0.5, 0.3874], ["C", 0.0, 0.8333, 0.3874], ["C", 0.0, 0.3333, 0.3874], ["Si", 0.1667, 0.6667, 0.3538], ["Si", 0.3333, 0.0, 0.3538], ["Si", 0.1667, 0.1667, 0.3538], ["Si", 0.3333, 0.5, 0.3538], ["Si", 0.5, 0.8333, 0.3538], ["Si", 0.5, 0.3333, 0.3538], ["Si", 0.6667, 0.6667, 0.3538], ["Si", 0.8333, 0.0, 0.3538], ["Si", 0.6667, 0.1667, 0.3538], ["Si", 0.8333, 0.5, 0.3538], ["Si", 0.0, 0.8333, 0.3538], ["Si", 0.0, 0.3333, 0.3538], ["C", 1.0, 0.5, 0.3426], ["C", 0.1667, 0.8333, 0.3426], ["C", 0.0, 0.0, 0.3426], ["C", 0.1667, 0.3333, 0.3426], ["C", 0.3333, 0.6667, 0.3426], ["C", 0.3333, 0.1667, 0.3426], ["C", 0.5, 0.5, 0.3426], ["C", 0.6667, 0.8333, 0.3426], ["C", 0.5, 1.0, 0.3426], ["C", 0.6667, 0.3333, 0.3426], ["C", 0.8333, 0.6667, 0.3426], ["C", 0.8333, 0.1667, 0.3426], ["Si", 1.0, 0.5, 0.3089], ["Si", 0.1667, 0.8333, 0.3089], ["Si", 0.0, 0.0, 0.3089], ["Si", 0.1667, 0.3333, 0.3089], ["Si", 0.3333, 0.6667, 0.3089], ["Si", 0.3333, 0.1667, 0.3089], ["Si", 0.5, 0.5, 0.3089], ["Si", 0.6667, 0.8333, 0.3089], ["Si", 0.5, 1.0, 0.3089], ["Si", 0.6667, 0.3333, 0.3089], ["Si", 0.8333, 0.6667, 0.3089], ["Si", 0.8333, 0.1667, 0.3089], ["C", 0.1667, 0.6667, 0.2976], ["C", 0.3333, 0.0, 0.2976], ["C", 0.1667, 0.1667, 0.2976], ["C", 0.3333, 0.5, 0.2976], ["C", 0.5, 0.8333, 0.2976], ["C", 0.5, 0.3333, 0.2976], ["C", 0.6667, 0.6667, 0.2976], ["C", 0.8333, 0.0, 0.2976], ["C", 0.6667, 0.1667, 0.2976], ["C", 0.8333, 0.5, 0.2976], ["C", 0.0, 0.8333, 0.2976], ["C", 0.0, 0.3333, 0.2976], ["H", 0.1667, 0.6667, 0.2786], ["H", 0.3333, 0.0, 0.2786], ["H", 0.1667, 0.1667, 0.2786], ["H", 0.3333, 0.5, 0.2786], ["H", 0.5, 0.8333, 0.2786], ["H", 0.5, 0.3333, 0.2786], ["H", 0.6667, 0.6667, 0.2786], ["H", 0.8333, 0.0, 0.2786], ["H", 0.6667, 0.1667, 0.2786], ["H", 0.8333, 0.5, 0.2786], ["H", 0.0, 0.8333, 0.2786], ["H", 0.0, 0.3333, 0.2786], ["Si", 0.9969, 0.5004, 0.9992], ["Si", 0.1647, 0.8332, 0.9976], ["Si", 0.0015, 0.0013, 0.9998], ["Si", 0.1703, 0.3356, 0.9985], ["Si", 0.3372, 0.6699, 0.9993], ["Si", 0.334, 0.168, 0.9988], ["Si", 0.5, 0.4979, 0.9999], ["Si", 0.6697, 0.8378, 0.0001], ["Si", 0.4968, 0.9989, 0.0015], ["Si", 0.6656, 0.3294, 0.0007], ["Si", 0.8307, 0.6653, 0.9996], ["Si", 0.834, 0.168, 0.0003], ["C", 0.167, 0.6675, 0.0098], ["C", 0.3292, 0.9993, 0.0108], ["C", 0.1681, 0.1688, 0.0105], ["C", 0.3344, 0.5008, 0.0105], ["C", 0.5009, 0.8335, 0.0117], ["C", 0.4995, 0.3324, 0.0112], ["C", 0.6654, 0.6673, 0.0107], ["C", 0.8356, 0.0022, 0.0114], ["C", 0.6667, 0.1649, 0.0119], ["C", 0.8319, 0.4998, 0.0113], ["C", 0.9988, 0.8319, 0.0104], ["C", 0.002, 0.3349, 0.0103], ["Si", 0.1669, 0.6674, 0.0441], ["Si", 0.3319, 0.9998, 0.0445], ["Si", 0.1672, 0.1675, 0.0443], ["Si", 0.3335, 0.5, 0.0444], ["Si", 0.5002, 0.833, 0.0449], ["Si", 0.4997, 0.3331, 0.0447], ["Si", 0.6665, 0.6669, 0.0446], ["Si", 0.8339, 0.0006, 0.0448], ["Si", 0.667, 0.1665, 0.0451], ["Si", 0.8335, 0.5004, 0.0447], ["Si", 0.0002, 0.833, 0.0443], ["Si", 0.0008, 0.3337, 0.0443], ["C", 0.1667, 0.5, 0.056], ["C", 0.3333, 0.8333, 0.056], ["C", 0.1667, 1.0, 0.056], ["C", 0.3333, 0.3333, 0.056], ["C", 0.5, 0.6667, 0.056], ["C", 0.5, 0.1667, 0.056], ["C", 0.6667, 0.5, 0.056], ["C", 0.8333, 0.8333, 0.056], ["C", 0.6667, 1.0, 0.056], ["C", 0.8333, 0.3333, 0.056], ["C", 0.0, 0.6667, 0.056], ["C", 0.0, 0.1667, 0.056], ["Si", 0.1667, 0.5, 0.0897], ["Si", 0.3333, 0.8333, 0.0897], ["Si", 0.1667, 1.0, 0.0897], ["Si", 0.3333, 0.3333, 0.0897], ["Si", 0.5, 0.6667, 0.0897], ["Si", 0.5, 0.1667, 0.0897], ["Si", 0.6667, 0.5, 0.0897], ["Si", 0.8333, 0.8333, 0.0897], ["Si", 0.6667, 1.0, 0.0897], ["Si", 0.8333, 0.3333, 0.0897], ["Si", 0.0, 0.6667, 0.0897], ["Si", 0.0, 0.1667, 0.0897], ["C", 0.1667, 0.6667, 0.101], ["C", 0.3333, 0.0, 0.101], ["C", 0.1667, 0.1667, 0.101], ["C", 0.3333, 0.5, 0.101], ["C", 0.5, 0.8333, 0.101], ["C", 0.5, 0.3333, 0.101], ["C", 0.6667, 0.6667, 0.101], ["C", 0.8333, 0.0, 0.101], ["C", 0.6667, 0.1667, 0.101], ["C", 0.8333, 0.5, 0.101], ["C", 0.0, 0.8333, 0.101], ["C", 0.0, 0.3333, 0.101], ["Si", 0.1667, 0.6667, 0.1346], ["Si", 0.3333, 0.0, 0.1346], ["Si", 0.1667, 0.1667, 0.1346], ["Si", 0.3333, 0.5, 0.1346], ["Si", 0.5, 0.8333, 0.1346], ["Si", 0.5, 0.3333, 0.1346], ["Si", 0.6667, 0.6667, 0.1346], ["Si", 0.8333, 0.0, 0.1346], ["Si", 0.6667, 0.1667, 0.1346], ["Si", 0.8333, 0.5, 0.1346], ["Si", 0.0, 0.8333, 0.1346], ["Si", 0.0, 0.3333, 0.1346], ["C", 1.0, 0.5, 0.1457], ["C", 0.1667, 0.8333, 0.1457], ["C", 0.0, 0.0, 0.1457], ["C", 0.1667, 0.3333, 0.1457], ["C", 0.3333, 0.6667, 0.1457], ["C", 0.3333, 0.1667, 0.1457], ["C", 0.5, 0.5, 0.1457], ["C", 0.6667, 0.8333, 0.1457], ["C", 0.5, 1.0, 0.1457], ["C", 0.6667, 0.3333, 0.1457], ["C", 0.8333, 0.6667, 0.1457], ["C", 0.8333, 0.1667, 0.1457], ["Si", 1.0, 0.5, 0.1795], ["Si", 0.1667, 0.8333, 0.1795], ["Si", 0.0, 0.0, 0.1795], ["Si", 0.1667, 0.3333, 0.1795], ["Si", 0.3333, 0.6667, 0.1795], ["Si", 0.3333, 0.1667, 0.1795], ["Si", 0.5, 0.5, 0.1795], ["Si", 0.6667, 0.8333, 0.1795], ["Si", 0.5, 1.0, 0.1795], ["Si", 0.6667, 0.3333, 0.1795], ["Si", 0.8333, 0.6667, 0.1795], ["Si", 0.8333, 0.1667, 0.1795], ["C", 0.1667, 0.6667, 0.1907], ["C", 0.3333, 0.0, 0.1907], ["C", 0.1667, 0.1667, 0.1907], ["C", 0.3333, 0.5, 0.1907], ["C", 0.5, 0.8333, 0.1907], ["C", 0.5, 0.3333, 0.1907], ["C", 0.6667, 0.6667, 0.1907], ["C", 0.8333, 0.0, 0.1907], ["C", 0.6667, 0.1667, 0.1907], ["C", 0.8333, 0.5, 0.1907], ["C", 0.0, 0.8333, 0.1907], ["C", 0.0, 0.3333, 0.1907], ["H", 0.1667, 0.6667, 0.2098], ["H", 0.3333, 0.0, 0.2098], ["H", 0.1667, 0.1667, 0.2098], ["H", 0.3333, 0.5, 0.2098], ["H", 0.5, 0.8333, 0.2098], ["H", 0.5, 0.3333, 0.2098], ["H", 0.6667, 0.6667, 0.2098], ["H", 0.8333, 0.0, 0.2098], ["H", 0.6667, 0.1667, 0.2098], ["H", 0.8333, 0.5, 0.2098], ["H", 0.0, 0.8333, 0.2098], ["H", 0.0, 0.3333, 0.2098], ["O", 0.5728, 0.9895, 0.6664], ["Ca", 0.4366, 0.2784, 0.5416], ["Ca", 0.9322, 0.3679, 0.5903], ["Ca", 0.0574, 0.9916, 0.8937], ["Ca", 0.5968, 0.6975, 0.5917], ["O", 0.5397, 0.0001, 0.518], ["O", 0.6866, 0.4091, 0.9245], ["Mg", 0.6683, 0.4809, 0.956], ["Ca", 0.74, 0.1734, 0.7992], ["O", 0.4025, 0.2585, 0.6177], ["O", 0.1941, 0.3508, 0.5184], ["Ca", 0.6055, 0.0274, 0.5932], ["Ca", 0.4241, 0.9059, 0.697], ["O", 0.6823, 0.7268, 0.6625], ["Ca", 0.7486, 0.9593, 0.6541], ["Ca", 0.0355, 0.2026, 0.5437], ["Ca", 0.0301, 0.8791, 0.5411], ["O", 0.7028, 0.9091, 0.6168], ["O", 0.8285, 0.1661, 0.9706], ["Ca", 0.0589, 0.6821, 0.6954], ["O", 0.9281, 0.7445, 0.8946], ["O", 0.6759, 0.8525, 0.9709], ["O", 0.4933, 0.5391, 0.9181], ["O", 0.3286, 0.2208, 0.8273], ["O", 0.7201, 0.5722, 0.617], ["Ca", 0.7702, 0.2812, 0.54], ["O", 0.8207, 0.1292, 0.5693], ["O", 0.3483, 0.6722, 0.97], ["O", 0.9994, 0.5684, 0.7791], ["O", 0.1573, 0.8027, 0.57], ["O", 0.5129, 0.5132, 0.5184], ["Ca", 0.6022, 0.3507, 0.5921], ["O", 0.0185, 0.351, 0.9229], ["Ca", 0.9787, 0.4675, 0.8156], ["O", 0.1092, 0.1957, 0.8697], ["O", 0.1611, 0.4684, 0.5703], ["O", 0.3165, 0.8942, 0.7338], ["Mg", 0.8297, 0.738, 0.6391], ["Ca", 0.8224, 0.3326, 0.945], ["Ca", 0.8236, 0.4566, 0.6386], ["Ca", 0.5238, 0.6764, 0.9491], ["O", 0.7135, 0.2508, 0.6162], ["Ca", 0.3681, 0.9297, 0.544], ["Ca", 0.4396, 0.0776, 0.7595], ["Ca", 0.3512, 0.0094, 0.948], ["O", 0.8209, 0.4643, 0.5684], ["O", 0.2578, 0.758, 0.6733], ["O", 0.4891, 0.466, 0.57], ["Ca", 0.2664, 0.6855, 0.5928], ["O", 0.6653, 0.3239, 0.972], ["O", 0.0021, 0.0024, 0.9709], ["Ca", 0.0107, 0.3318, 0.8841], ["Ca", 0.835, 0.4427, 0.7519], ["O", 0.982, 0.4942, 0.8569], ["O", 0.3944, 0.5846, 0.6176], ["O", 0.0022, 0.8717, 0.6199], ["Ca", 0.3603, 0.5399, 0.5426], ["O", 0.3027, 0.9586, 0.791], ["O", 0.3028, 0.1205, 0.5176], ["O", 0.6687, 0.2218, 0.7653], ["Ca", 0.6957, 0.9421, 0.5404], ["Ca", 0.7256, 0.5668, 0.6865], ["Ca", 0.3258, 0.1971, 0.8706], ["Ca", 0.914, 0.9874, 0.5929], ["Ca", 0.6829, 0.5562, 0.8981], ["O", 0.8558, 0.6919, 0.5175], ["O", 0.5907, 0.3599, 0.8678], ["O", 0.5049, 0.4921, 0.9701], ["O", 0.4941, 0.8129, 0.5682], ["O", 0.6429, 0.3428, 0.5185], ["O", 0.6085, 0.0484, 0.9259], ["Ca", 0.9318, 0.6822, 0.5905], ["Ca", 0.4342, 0.7771, 0.6429], ["O", 0.3372, 0.1721, 0.9696], ["O", 0.1787, 0.3424, 0.9686], ["O", 0.1662, 0.82, 0.5183], ["O", 0.3257, 0.6786, 0.5184], ["O", 0.4927, 0.9942, 0.9728], ["Ca", 0.559, 0.3784, 0.8289], ["Ca", 0.7055, 0.567, 0.5442], ["O", 0.8172, 0.657, 0.9701], ["O", 0.0341, 0.5763, 0.6152], ["O", 0.8376, 0.1534, 0.5179], ["O", 0.8673, 0.5633, 0.7183], ["Ca", 0.5767, 0.2071, 0.9032], ["O", 0.4778, 0.1349, 0.5696], ["Ca", 0.2675, 0.0344, 0.5945], ["O", 0.1379, 0.1339, 0.5757], ["Ca", 0.1342, 0.7792, 0.6389], ["O", 0.6174, 0.3764, 0.6626], ["O", 0.7309, 0.3316, 0.8229], ["O", 0.3626, 0.9051, 0.6196], ["Ca", 0.1013, 0.1959, 0.8308], ["O", 0.9032, 0.9879, 0.9191], ["Ca", 0.3562, 0.3261, 0.9412], ["Ca", 0.1703, 0.7744, 0.7662], ["Ca", 0.7355, 0.0099, 0.9004], ["O", 0.9617, 0.46, 0.5173], ["Mg", 0.2775, 0.0182, 0.8224], ["Ca", 0.5113, 0.4747, 0.6388], ["Mg", 0.6529, 0.0074, 0.9576], ["O", 0.9281, 0.6647, 0.6636], ["O", 0.3172, 0.1262, 0.9102], ["O", 0.9866, 0.4949, 0.9702], ["Ca", 0.1089, 0.6166, 0.5409], ["Ca", 0.5214, 0.1531, 0.6422], ["Ca", 0.9654, 0.8298, 0.9474], ["Mg", 0.769, 0.3416, 0.8579], ["Ca", 0.1623, 0.5228, 0.949], ["O", 0.7623, 0.1974, 0.8797], ["Ca", 0.996, 0.1612, 0.9473], ["Ca", 0.0644, 0.7212, 0.8692], ["O", 0.1594, 0.8371, 0.9681], ["Ca", 0.2867, 0.3623, 0.5934], ["O", 0.9632, 0.2537, 0.8106], ["O", 0.9806, 0.0091, 0.518], ["O", 0.8155, 0.7909, 0.5678], ["O", 0.196, 0.9475, 0.8539]]}, "definitions": "The barrier for holes is the channel's valence edge less the insulator's, and that for electrons is the insulator's conduction edge less the channel's. By our own rule, the glass's valence edge passes over one filled level for every 20 anions, which in oxides usually puts it 0.2 to 0.7 eV under the highest, and with nitrogen can put it further. Its conduction edge passes over up to as many empty levels that are spread over fewer than ten atoms.", "notes_on_the_results": {"why_null": "Most of this design's stacks have no gap, so charge can cross their interfaces and pin the line-up. The mean barriers are left null, as are those of each stack with no gap."}, "run_times": ["r²SCAN and HSE06 on the channel's crystal (8 atoms): 8 s on 16 vCPUs (Intel Xeon).", "melt, quench and vibrations of the glass with PET-MAD, 6 runs (114 atoms): 2,491 to 3,576 s each on 4 vCPUs (AMD EPYC).", "r²SCAN relaxation of the glass in the DFT code, 6 runs (114 atoms): 143 to 1,750 s each on 16 vCPUs (AMD EPYC, Intel Xeon).", "levels of the glass in the DFT code, once with HSE06 and twice with dielectric-dependent PBE0, 6 runs (114 atoms): 460 to 734 s each on 16 vCPUs (AMD EPYC, Intel Xeon).", "melt and quench of the insulator on the channel with PET-MAD, 10 runs (286 atoms): 1,322 to 2,205 s each on 16 vCPUs (AMD EPYC).", "r²SCAN relaxation of the stack in the DFT code, 10 runs (382 atoms): 250 to 1,157 s each on 16 vCPUs (AMD EPYC, Intel Xeon)."]}